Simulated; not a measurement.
{"formula": "Cu2InBS4", "space_group": "I-4", "property": "lattice thermal conductivity", "of": {"temperature_K": 600}, "method": {"name": "the phonons' Boltzmann equation with three-phonon, four-phonon and isotope scattering, and wave-like tunnelling between branches, on forces from r²SCAN", "program": "The DFT code, phono3py 4.13 and FourPhonon 1.3, with our own scripts for the force constants", "known_error": "In our test of r²SCAN near 300 K on 7 crystals with such strongly damped phonons, it was typically a factor of 1.4 from the measured value, and mostly too low."}, "notes": ["The crystal is taken as perfectly ordered, and any mixing of its elements on one kind of site, as in a solid solution, would usually lower the conductivity, and greatly if their masses differ widely.", "The conductivity is a mean over directions, for the perfect lattice as it is at 0 K, whether or not that survives to this temperature.", "The force constants were fitted to the forces in 178 randomly displaced supercells, with Born charges found by perturbation theory with r²SCAN.", "The strongest bonds set the cubic forces' share, which says little of a loosely held atom.", "The carriers' medians are weighted by the heat that each mode carries, and that of the free path needn't be the product of the other two. These medians follow whichever modes still carry the heat, so more scattering can raise them.", "Branches are counted from the lowest at each wavevector.", "The phonons' mesh has 1,210 wavevectors, and a listed mode's share of the heat is that of all its equivalent wavevectors together. The modes nearest Γ also stand for the longer waves that the mesh misses, so their shares, and those of the lowest frequencies, depend on the mesh. The four-phonon rates are sampled at random, so the lifetime and share of a mode that is scattered mostly that way can be far off.", "Tunnelling between branches is in the conductivity, and is left out of the shares of the heat and of the medians.", "The grains' walls are taken to scatter every phonon. The values by axis within one grain have the bulk crystal's tunnelling.", "An element's sites are numbered in the order in which the structure lists them.", "Wavevectors q are in the reciprocal axes of the conventional cell.", "The remaining notes are on the crystal's structure and ground state.", "r²SCAN puts Cu's and Ag's filled d levels too high, so such a compound's gap is typically 0.6 to 1.1 eV too narrow, and can close."], "caution": "Some of these results are doubtful; see the notes after them.", "structure": {"cell": {"a": 5.22, "c": 10.256}, "sites": [["Cu", "2a", 0, 0, 0], ["Cu", "2c", 0, 0.5, 0.25], ["In", "2b", 0, 0, 0.5], ["B", "2d", 0, 0.5, 0.75], ["S", "8g", 0.2027, 0.2654, 0.8564]], "relaxed_in": "r²SCAN", "starting_structure": "a calculated one, made by putting other elements into a structure from the Materials Project or the Crystallography Open Database and relaxing it with the learned potential PET-OMat"}, "values": {"conductivity_W_per_m_K": 2.0, "conductivity_by_axis_W_per_m_K": {"a": 2.0, "b": 2.0, "c": 2.0}, "isotopically_pure_conductivity_W_per_m_K": 2.0, "conductivity_in_100_nm_grains_W_per_m_K": 1.5, "conductivity_by_axis_within_one_100_nm_grain_W_per_m_K": {"a": 1.5, "b": 1.5, "c": 1.4}, "frequency_below_which_heat_is_carried_in_100_nm_grains_cm-1": {"50%": 50, "90%": 75}, "percent_of_heat_by_the_lowest_three_branches_in_100_nm_grains": 91, "lattice_thermal_diffusivity_mm2_per_s": 0.89, "isochoric_heat_capacity_MJ_per_m3_K": 2.27, "heat_carriers": {"median_free_path_nm": 29, "median_speed_km_per_s": 2.5, "median_lifetime_ps": 9.8, "percent_of_heat_capacity_that_carries_half_the_heat": 0.48}, "frequency_below_which_heat_is_carried_cm-1": {"50%": 48, "90%": 69}, "percent_of_heat_by_frequency_cm-1": {"0 to 20": 7, "20 to 30": 13, "30 to 40": 19, "40 to 50": 20, "50 to 60": 19, "60 to 70": 13, "70 to 80": 3, "80 to 90": 2, "over 90": 4}, "percent_of_heat_by_branch": {"1": 32, "2": 35, "3": 27, "4": 0, "5": 2, "6": 1, "7 to 24": 3}, "modes_that_carry_the_most_heat": [{"branch": 3, "at": "q = (1/11, 0, 1/5)", "equivalent_wavevectors": 8, "frequency_cm-1": 49, "speed_km_per_s": 5.1, "lifetime_ps": 14, "percent_of_heat": 6.6}, {"branch": 3, "at": "q = (1/11, 0, 0)", "equivalent_wavevectors": 4, "frequency_cm-1": 30, "speed_km_per_s": 5.1, "lifetime_ps": 20, "percent_of_heat": 5.0}, {"branch": 3, "at": "q = (0, 0, 1/5)", "equivalent_wavevectors": 2, "frequency_cm-1": 35, "speed_km_per_s": 5.2, "lifetime_ps": 33, "percent_of_heat": 4.9}, {"branch": 1, "at": "q = (1/11, 0, 1/5)", "equivalent_wavevectors": 8, "frequency_cm-1": 20, "speed_km_per_s": 2.3, "lifetime_ps": 37, "percent_of_heat": 3.4}, {"branch": 3, "at": "q = (1/11, 1/11, 1/5)", "equivalent_wavevectors": 8, "frequency_cm-1": 60, "speed_km_per_s": 5.0, "lifetime_ps": 8.1, "percent_of_heat": 3.1}, {"branch": 1, "at": "q = (1/11, 1/11, 0)", "equivalent_wavevectors": 4, "frequency_cm-1": 20, "speed_km_per_s": 2.4, "lifetime_ps": 65, "percent_of_heat": 3.1}, {"branch": 2, "at": "q = (1/11, 0, 0)", "equivalent_wavevectors": 4, "frequency_cm-1": 19, "speed_km_per_s": 3.3, "lifetime_ps": 29, "percent_of_heat": 2.9}, {"branch": 3, "at": "q = (1/11, 1/11, 0)", "equivalent_wavevectors": 4, "frequency_cm-1": 45, "speed_km_per_s": 5.2, "lifetime_ps": 8.8, "percent_of_heat": 1.9}], "heat_capacity_weighted_anharmonic_linewidth_percent_of_frequency": 7.9, "cubic_forces_at_classical_thermal_displacements_percent_of_harmonic": 26, "four_phonon_percent_of_heat_carrying_phonons_scattering": 22, "tunnelling_percent_of_conductivity": 11}, "ground_state": {"method": "r²SCAN", "program": "dft", "energy_above_hull_meV_per_atom": 27, "magnetic_order": "none"}, "notes_on_the_results": {"notes": ["The conductivity would be 27% higher without four-phonon scattering, and unchanged in the relaxation-time approximation.", "Our own correction for the longest sound waves, which phono3py's mesh samples poorly, gives 14% of the conductivity.", "Tunnelling isn't calculated again for the mean values without four-phonon scattering, with one isotope of each element and in grains, but is held at 0.23 W/(m K).", "By the fitted force constants, the lowest optical mode at Γ is 76 cm⁻¹, moving the atoms mostly perpendicular to c, with 67% of its kinetic energy on Cu (48% on Cu2 and 19% on Cu1), 19% on In and 14% on S; and the lowest mode of the waves that double the cell, at the zone-boundary point q = (0, 0, 1), is 65 cm⁻¹, moving the atoms mostly perpendicular to c, with 43% of its kinetic energy on In, 35% on Cu (20% on Cu2 and 15% on Cu1) and 20% on S.", "At 600 K its phonons are strongly damped. Heat then also shifts their frequencies, which is left out, and can change the value by a third or more.", "A separate calculation of its harmonic spectrum, by frozen waves, found no imaginary mode at its own wavevectors."]}, "run_times": {"this_property": ["Drawing of randomly displaced supercells: 1 s on 4 vCPUs (Intel Xeon).", "r²SCAN single point, 78 runs: from 9 s to 22 s (both of those: 40 atoms, 12 k-points) on 16 vCPUs (AMD EPYC), summing to 16 min.", "r²SCAN single point, 104 runs: from 14 s (24 atoms, 16 k-points) to 53 s (32 atoms, 12 k-points) on 4 vCPUs, summing to 41 min.", "r²SCAN DFPT permittivity and Born charges with their ground state (8 atoms, 5×5×5 k-mesh, further k-points of its own for the field's response): 50 s on 4 vCPUs (AMD EPYC 9R45).", "phono3py and FourPhonon, phonon Boltzmann transport with three-phonon scattering and randomly sampled four-phonon processes, after a fit of force constants to given forces (8 atoms, 1,210 three-phonon q-points): 3.9 min on 16 vCPUs (AMD EPYC).", "Together these used 8.0 vCPU-hours."]}}